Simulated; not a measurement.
{"formula": "MgBeTe2", "space_group": "P-4m2", "property": "band gap under pressure", "method": {"name": "r²SCAN+rVV10, from cells of slightly less and more volume with the shape and atoms relaxed, at 0 K", "program": "dft", "known_error": "In our tests of r²SCAN on nine mostly stiff crystals without moments, the gap's dE/d ln V was on average 1.0 eV from the measured one and its dE/dP 7 meV per GPa, though a soft crystal's error per GPa can be many times that."}, "notes": ["The slopes leave out spin–orbit coupling, which can change them.", "The remaining notes are on the crystal's structure and ground state.", "The gap in r²SCAN+rVV10 is typically 20 to 30% too narrow, by our tests.", "With spin–orbit coupling a gap in r²SCAN+rVV10 is usually too narrow, so it needn't be nearer the real one than the gap without."], "structure": {"cell": {"a": 4.203, "c": 6.247}, "sites": [["Mg", "1a", 0, 0, 0], ["Be", "1c", 0.5, 0.5, 0.5], ["Te", "2g", 0, 0.5, 0.2847]], "relaxed_in": "r²SCAN+rVV10", "starting_structure": "a calculated one from the Alexandria database"}, "values": {"gap_slope_with_pressure_meV_per_GPa": -34.4, "gap_slope_with_log_volume_eV": 1.64, "least_direct_gap_slope_with_log_volume_eV": 1.64, "hydrostatic_bulk_modulus_GPa": 47.8}, "ground_state": {"method": "r²SCAN+rVV10", "program": "dft", "energy_above_hull_meV_per_atom": 69, "band_gap_eV": 2.56, "band_gap_with_spin_orbit_eV": 2.29, "magnetic_order": "none"}, "notes_on_the_results": {"notes": ["With 2% less and more volume (steps of 0.02 in ln V), and the shape and atoms relaxed, the pressure changes by +0.99 and −0.92 GPa, which is a bulk modulus of 47.8 GPa. Each 1% of volume changes a by 0.38% and c by 0.24%.", "The r²SCAN+rVV10 gap changes by −33 meV when squeezed and by +32 meV when stretched, so dE/d ln V is 1.64 eV and dE/dP is −34.4 meV per GPa.", "The gap stays direct, so the least direct gap has nearly the same slope."]}, "run_times": {"this_property": ["r²SCAN+rVV10 relaxation in a fixed cell, 5 runs (4 atoms, 384 k-points): from 9 s (1 step) to 12 s (2 steps) on 4 vCPUs (AMD EPYC), summing to 53 s.", "r²SCAN+rVV10 single point with band energies, 3 runs (4 atoms, 96 k-points): from 5 s to 8 s (both of those: bands at 42 k-points) on 4 vCPUs (AMD EPYC), summing to 21 s.", "Together these used 4.9 vCPU-minutes."]}}